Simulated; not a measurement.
{"formula": "BaIr4In6", "space_group": "I-42m", "property": "relaxed structure and formation energy", "method": {"name": "r²SCAN", "program": "dft", "known_error": "On alloys and other crystals with few anions or none in our tests, it missed measured formation enthalpies by 0.05 eV per atom and volumes by 1.5% on average. Its competing phases and elements may have used any of our builds. Put on one zero, their energies agreed within 0.13 meV per atom in nine of ten, but about one magnetic run in fifty ended in another state."}, "notes": ["A learned potential took the relaxation's first steps, and DFT finished it. No distortion of lower symmetry was looked for, except any that an order of spins or orbitals brings, so the crystal may be unstable against one.", "The values with spin–orbit coupling rest on a further run, with no atom moved. All the others leave it out.", "The hull is built from a list of measured and predicted phases of these elements, in the same method. Most of those were relaxed by a learned potential and then loosely by DFT, which in a few left the potential's cell as it was.", "In our tests the cohesive energies of 22 transition metals missed by 0.4 eV per atom on average, and a compound carries its elements' errors in proportion.", "The states at the Fermi level are averaged over about 0.1 eV.", "A label such as In1 counts that element's sites, in the structure's order.", "The formation energy is relative to bcc Ba, fcc Ir and tetragonal In.", "Our list of phases has no other structure of this formula, so none was compared."], "values": {"formation_energy_eV_per_atom": -0.306, "energy_above_hull_meV_per_atom": 44, "cohesive_energy_eV_per_atom": 4.39, "band_gap_eV": 0.0, "states_at_fermi_level_per_eV_per_atom": 0.64, "unenhanced_sommerfeld_coefficient_mJ_per_K2_per_mol_of_atoms": 1.5, "density_g_per_cm3": 10.71, "volume_Å3_per_atom": 22.49, "magnetic_order": "none", "formation_energy_with_spin_orbit_eV_per_atom": -0.304, "band_gap_with_spin_orbit_eV": 0.0, "states_at_fermi_level_with_spin_orbit_per_eV_per_atom": 0.72, "dimensions_of_bonding": 3, "is_polar": false, "nearest_neighbours_Å": {"Ir–In": 2.62, "Ba–In": 3.46}, "neighbours": {"Ba": "12 In (4 at 3.46, 4 at 3.53 and 4 at 3.74 Å) and 4 Ir at 3.48 Å", "Ir": "6 In (1 at 2.62, 4 at 2.76 and 1 at 2.86 Å), 2 Ir at 2.76 Å and 1 Ba at 3.48 Å [1 more Ir at 3.20 Å]", "In1": "4 Ir at 2.76 Å, 4 In at 3.29 Å and 2 Ba at 3.53 Å", "In2": "4 Ir (1 at 2.62, 2 at 2.76 and 1 at 2.86 Å), 2 In at 3.29 Å and 2 Ba at 3.46 and 3.74 Å [5 more In at 3.73 to 3.74 Å]"}, "lowest_mixture_of_other_formulas": [{"formula": "BaIr2In5", "space_group": "Immm", "share_of_atoms": 0.727, "formation_energy_eV_per_atom": -0.428, "structure_is_from": "Alexandria"}, {"formula": "IrIn2", "space_group": "Fm-3m", "share_of_atoms": 0.136, "formation_energy_eV_per_atom": -0.282, "structure_is_from": "Alexandria"}, {"formula": "Ir", "share_of_atoms": 0.136}], "energy_above_that_mixture_meV_per_atom": 44}, "structure": {"cell": {"a": 7.054, "c": 9.943}, "sites": [["Ba", "2a", 0, 0, 0], ["Ir", "8i", 0.1604, 0.1604, 0.4205], ["In", "4c", 0, 0.5, 0], ["In", "8i", 0.1868, 0.1868, 0.7067]], "relaxed_in": "r²SCAN", "before_relaxation": {"source": "a calculated one from the Alexandria database", "space_group": "I-42m", "cell": {"a": 7.094, "c": 10.078}, "sites": [["Ba", "2a", 0, 0, 0], ["Ir", "8i", 0.1604, 0.1604, 0.4208], ["In", "4c", 0, 0.5, 0], ["In", "8i", 0.1871, 0.1871, 0.7073]]}}, "notes_on_the_results": {"notes": ["No lower state came from starting with parallel or opposed spins."]}, "run_times": {"relaxation_and_ground_state": ["The learned potential PET-MAD, first guess at the structure, which DFT may not use (11 atoms): 12 s on 4 vCPUs (AMD EPYC).", "r²SCAN single point, 8 runs (11 atoms): from 9 s (5×5×5 k-mesh, light settings) to 27 s (5×5×5 k-mesh, spin-polarised, light settings) on 4 vCPUs (AMD EPYC), summing to 2.4 min.", "r²SCAN single point, 4 runs (spin-polarised, light settings): from 10 s to 21 s (both of those: 22 atoms, 64 k-points) on 16 vCPUs (AMD EPYC), summing to 58 s.", "r²SCAN relaxation (11 atoms, 200 k-points, 5 steps): 9 s on 16 vCPUs (AMD EPYC).", "r²SCAN single point with band energies (11 atoms, 192 k-points, bands at 106 k-points): 23 s on 16 vCPUs (AMD EPYC).", "r²SCAN single point with density of states (11 atoms, 75 k-points, 600-point k-mesh for the density of states): 27 s on 4 vCPUs (AMD EPYC).", "r²SCAN+SOC single point with density of states (11 atoms, 75 k-points, 600-point k-mesh for the density of states): 35 s on 16 vCPUs (AMD EPYC).", "Together these used 46 vCPU-minutes."]}}